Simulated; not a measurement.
{"formula": "Cs3ZnH5", "space_group": "I4/mcm", "property": "point defect", "of": {"defect": "K on Cs's site", "site": ["Cs", "8h", 0.1781, 0.6781, 0]}, "method": {"name": "DD-RSH-CAM supercell at one k-point, with the atoms held where r²SCAN left them after a search in PBEsol, and corrected for its size", "program": "VASP 6.6.1, with our DFT code for the band gap and the permittivities, and pydefect 0.10.1 for the correction"}, "notes": ["An electron that might trap itself beside it wasn't sought.", "The remaining notes are on the crystal's structure and ground state.", "The gap in r²SCAN is typically 20 to 30% too narrow, by our tests."], "caution": "Some of these results are doubtful; see the notes after them.", "structure": {"cell": {"a": 8.246, "c": 12.206}, "sites": [["Cs", "4a", 0, 0, 0.25], ["Cs", "8h", 0.1781, 0.6781, 0], ["Zn", "4b", 0, 0.5, 0.25], ["H", "4c", 0, 0, 0], ["H", "16l", 0.1149, 0.6149, 0.3297]], "relaxed_in": "r²SCAN", "starting_structure": "a calculated one from the Materials Project"}, "values": {"stable_charges": null, "transition_levels": null}, "ground_state": {"method": "r²SCAN", "program": "our DFT code", "energy_above_hull_meV_per_atom": 0, "magnetic_order": "none"}, "notes_on_the_results": {"notes": ["Charges from +2 to −2 were calculated, in a supercell of 72 atoms whose images lie 11.7 Å apart. There, at one mean-value k-point, away from Γ, VASP relaxed 19 defect structures with PBEsol, and then, with r²SCAN, the best at each charge that the defect held. A relaxation stops, often at its first step in the second functional, once it is predicted to gain under 4 meV more in the first or 8 meV in the second, and that gain is counted. One that runs out of steps may have up to 50 meV left. The size correction (after Kumagai and Oba) uses a static permittivity of 8.0 to 8.6 by axis. Of two sites it is on the one that is lowest at a charge of 0, by 0.10 eV in PBEsol. Its other charges were started only there, and on another site its levels may differ.", "VASP then ran DD-RSH-CAM on five of the defect's structures and on the perfect cell, with the atoms held. Those are the states that were stable in r²SCAN or might become so, and the hybrid hasn't tested any other charge. The valence-band top is the perfect cell's highest level, moved by r²SCAN's step from its k-point to the true top, and the gap of 5.1 eV is DD-RSH-CAM's by our DFT code. DD-RSH-CAM's share of exact exchange falls from 100% at short range to 32% at long range, which is the inverse of the crystal's electronic permittivity, and is half way between at 0.4 Å.", "Its levels in DD-RSH-CAM aren't settled, since at a charge of −1 a carrier has a wide orbital, which in so small a cell gains up to 0.5 eV too much by exchange with itself.", "Counting from the valence-band top, the study from r²SCAN's energies, in HSE06's gap of 3.7 eV, has (+2/0) at 0.89 eV. That puts (+2/0) 2.82 eV below HSE06's conduction-band bottom.", "These further numbers aren't settled. By DD-RSH-CAM's own states, at +2, +1, 0, −1 and −2, (+2/0) lies 1.83 eV above the valence-band top, and (0/−1) lies 0.21 eV below the conduction-band bottom. The energy of so spread an electron depends on the cell. At its one k-point, the perfect crystal's lowest empty level lies 0.24 eV above the conduction-band bottom, and the electron gains up to 0.48 eV by exchange with itself."], "on_the_method": {"known_error": "This sort of defect wasn't checked systematically, but donors' levels deeper than 0.1 eV were 0.4 eV from measured ones on average, and anion vacancies' 0.2 eV."}}, "run_times": {"this_property": ["Our DFT code, r²SCAN DFPT permittivity and Born charges with their ground state (18 atoms, 3×3×3 k-mesh, further k-points of its own for the field's response): 13 s on 16 vCPUs (AMD EPYC).", "Our DFT code, RPA@r²SCAN dielectric matrix at one q-point with its ground state (18 atoms, 1 k-point, 1,731 empty bands, 150 eV screening cutoff): 29 s on 16 vCPUs (AMD EPYC).", "Our DFT code, DD-RSH-CAM single point (18 atoms, 16 k-points): 35 s on 16 vCPUs (AMD EPYC).", "Our DFT code, r²SCAN single point (18 atoms, 3×3×3 k-mesh): 7 s on 4 vCPUs (AMD EPYC).", "Our DFT code, HSE06 single point (18 atoms, 16 k-points): 36 s on 16 vCPUs (AMD EPYC).", "Our DFT code, r²SCAN single point with band energies (18 atoms, 75 k-points, bands at 4 k-points): 10 s on 4 vCPUs (AMD EPYC).", "Our DFT code, r²SCAN DFPT Γ-point phonons, permittivity and Born charges with their ground state (18 atoms, 3×3×3 k-mesh, further k-points of its own for the field's response): 28 s on 16 vCPUs (AMD EPYC).", "pydefect, finite-size charge corrections, 24 runs: 2 to 5 s each on 4 vCPUs, summing to 62 s.", "Its runs, timed or not, include those on the perfect crystal, and the semilocal search for the defect's structures."]}}